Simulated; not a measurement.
{"property": "XPS core-level shifts at a defect", "host": "4H-SiC", "formula": "SiC", "space_group": "P6_3mc", "defect": "Cl on a site of C next to Ti on a site of Si", "symbol": "Cl_C–Ti_Si(+3)", "charge": 3, "series": ["Core-level shifts of Cl in 4H-SiC", "Core-level shifts of Ti in 4H-SiC", "Core-level shifts of the host's atoms around a guest on a site of C next to Ti on a site of Si in 4H-SiC"], "method": "Every value is calculated by DFT, and not measured, in the plane-wave PAW program VASP 6.6.1. The cell has 160 sites, on a lattice from r²SCAN in our DFT code, with one mean-value k-point, a cutoff of 410 eV and the PAW files C, Cl_GW, Si_GW and Ti_sv. The start is the lowest state of this charge in an earlier search of many sites, shapes and spins, in r²SCAN and HSE06. Its relaxation is in the meta-GGA r²SCAN, as a closed shell. That state's bonds, charges and core levels are used to choose at most three atoms, within 5.5 Å of the defect. On that structure, r²SCAN, the screened hybrid HSE06 and the GGA PBEsol give each one's binding energy as the difference of two total energies (ΔSCF), without and with a whole core hole. Its electron leaves the cell, the valence electrons relax, and the atoms and the other core electrons are held. The hole has no spin, and there is no spin–orbit coupling. Such an energy holds a constant of the PAW file, so only its shift is given, from a reference in the same supercell. Our own code aligns each cell with the perfect one by its far atoms' core levels, and takes out the potential of a charged defect's images, as Kumagai and Oba's point charges (Phys. Rev. B 89, 195205) in the crystal's calculated static permittivity. Bader charges are from critic2, with the smooth valence density summed in the whole density's basins, so they can differ from all-electron ones. The warm-ups start from neutral atoms' density, which in a charged cell draws a harmless warning from VASP's mixer (BRMIX).", "definitions": "A positive shift is to a higher binding energy. It's that between two peaks of one sample, with one Fermi level, in the limit of few defects. A defect that moves the Fermi level also moves all the peaks together, which isn't counted. A charged defect's own potential is counted, with no screening by free carriers or by a nearby defect of the other sign. The initial-state part is from the Kohn–Sham core level in the ground state, and the screening part is the rest, which is negative where the electrons screen the hole better than at the reference. The final state is the one that an SCF with a closed shell reached, and there are no satellites, widths or intensities. Few atoms lie beside a dilute defect, so a shift doesn't show that its peak could be seen. A small v is a vacancy.", "lab_check": "This method missed its lab check, whose mark was a mean miss of 25%. On 36 shifts of a host's atom with one or two known bonds changed, r²SCAN's mean miss was 0.63 eV, or 56% of the measured shifts' mean size (59% in HSE06 and 52% in PBEsol). Of the 34 that were measured at 0.3 eV or more, it gave 33 the right sign and 1 almost no shift, but it gave the smaller shift of Si–H in silicon the wrong sign. All are lines of O, C, Si, Ge or As, so no metal's line was checked, and none was measured at a lone defect in a bulk crystal. They are of the same bond at a surface, at an interface or in a film, where its strain, screening and charge differ. Our shift was too large in 13 of the 14 where our defect was charged (mostly O–H), and too small in 15 of the 22 where it was neutral. On 6 shifts between two forms of a guest, mostly in heavily doped or implanted samples, r²SCAN's mean miss was 2.55 eV (89%), with every sign right. Most of that miss is from two shifts in SiO₂ between forms of opposite charge, which it made about 2.5 times too large.", "known_error": "In our tests in r²SCAN, a cell about twice as large moved 35 shifts at 16 charged defects by a mean 0.02 eV (1.5% of their mean size) and at most 0.08, and 12 shifts at 6 neutral ones by a mean 0.04 eV (6%) and at most 0.15, at a deep defect in silicon. A cutoff of 600 eV with harder PAW files for the light elements moved 20 shifts by a mean 0.01 eV (0.7%). Like atoms' core levels in the perfect cells differ by up to 0.04 eV, and mostly by under 0.01, so a shift of under 0.1 eV means little. Searching 61 defects again, with three times the random moves, found a lower state at 7 of their 183 stable charges (4%).", "lines": [{"line": "Cl 2p", "atom": "Cl1", "which": "the defect's own Cl", "neighbours_in_r²SCAN": "3 Si at 2.29 to 2.30 Å and 1 Ti at 2.53 Å", "Bader_charge_in_r²SCAN_e": -0.88, "against": "the line of Cl_C(+3) in the same crystal", "shift_eV": {"r²SCAN": -0.2, "HSE06": -0.18, "PBEsol": -0.19}, "agreement_between_methods": "The three methods agree on the sign. They span 0.02 eV, or 11% of their mean size.", "parts_in_r²SCAN_eV": {"initial_state": -0.22, "screening": 0.02}, "alignment_and_images_included_in_r²SCAN_eV": -0.01, "reference_sites_in_r²SCAN": [{"neighbours": "4 Si at 2.28 to 2.38 Å", "Bader_charge_e": -0.92}]}, {"line": "Ti 2p", "atom": "Ti2", "which": "the defect's own Ti", "neighbours_in_r²SCAN": "4 C at 1.96 to 2.18 Å, 1 Cl at 2.53 Å and 3 Si at 2.59 Å", "Bader_charge_in_r²SCAN_e": 1.71, "against": "the line of Ti_Si(0) in the same crystal", "shift_eV": {"r²SCAN": 1.0, "HSE06": 1.05, "PBEsol": 0.98}, "agreement_between_methods": "The three methods agree on the sign. They span 0.07 eV, or 7% of their mean size.", "parts_in_r²SCAN_eV": {"initial_state": 1.06, "screening": -0.06}, "alignment_and_images_included_in_r²SCAN_eV": 1.03, "reference_sites_in_r²SCAN": [{"neighbours": "4 C at 2.00 to 2.02 Å", "Bader_charge_e": 1.77}]}, {"line": "C 1s", "atom": "C3", "which": "the C whose bonds the defect changes most, or one of several such, which is on or near a site of its own, 2.0 Å from the nearest part of the defect", "neighbours_in_r²SCAN": "3 Si at 1.85 to 1.89 Å and 1 Ti at 1.96 Å", "Bader_charge_in_r²SCAN_e": -2.45, "against": "the line of C on the same kind of site in the perfect crystal", "shift_eV": {"r²SCAN": 0.62, "HSE06": 0.64, "PBEsol": 0.64}, "shift_from_the_mean_line_of_all_its_sites_eV": {"r²SCAN": 0.59, "HSE06": 0.61, "PBEsol": 0.61}, "agreement_between_methods": "The three methods agree on the sign. They span 0.02 eV, or 3% of their mean size.", "parts_in_r²SCAN_eV": {"initial_state": 0.84, "screening": -0.22}, "alignment_and_images_included_in_r²SCAN_eV": 1.03, "reference_sites_in_r²SCAN": [{"is_this_atom's": true, "share": 0.5, "neighbours": "4 Si at 1.88 to 1.90 Å", "Bader_charge_e": -2.73, "shift_from_the_mean_eV": -0.03}, {"share": 0.5, "neighbours": "4 Si at 1.89 Å", "Bader_charge_e": -2.73, "shift_from_the_mean_eV": 0.03}]}], "structure_in_r²SCAN": {"shape": "One Cl lies on a 4-fold site of C, with 3 Si at 2.29 to 2.30 Å and 1 Ti at 2.53 Å. One Ti lies 0.82 Å from a 4-fold site of Si, with 4 C at 1.96 to 2.18 Å, 1 Cl at 2.53 Å and 3 Si at 2.59 Å. Those two atoms are 2.53 Å apart. The site of C that holds Cl is of kind 2 of 2, which has 4 Si at 1.89 Å in the perfect crystal. The site of Si that holds Ti is of kind 1 of 2, which has 4 C at 1.88 to 1.89 Å in the perfect crystal.", "largest_force_eV_per_Å": 0.03, "triplet_above_the_closed_shell_at_this_structure_and_k_point_eV": 2.52, "nearest_and_most_shifted_atoms": {"columns": "atom, x, y and z (Å from the defect's middle), Bader charge (e), and initial-state shift (eV; C 1s, Cl 2p, Si 2p and Ti 2p) from its own site in the perfect crystal, or for one of the defect's own atoms from its reference", "rows": ["Cl1 0.000 0.001 1.265 -0.88 -0.22", "Ti2 0.001 0.000 -1.265 +1.71 +1.06", "C3 -1.696 0.978 -1.109 -2.45 +0.84", "C4 -0.002 -1.959 -1.108 -2.45 +0.83", "C5 1.701 0.982 -1.107 -2.45 +0.82", "C6 0.000 0.001 -3.445 -2.58 +2.17", "Si7 0.003 2.108 2.174 +2.70 +1.97", "Si8 1.827 -1.048 2.176 +2.70 +1.97", "Si9 -1.828 -1.054 2.172 +2.70 +1.97", "Si10 -0.001 -1.915 -3.002 +2.70 +1.14", "Si11 1.662 0.960 -2.999 +2.70 +1.14", "Si12 -1.661 0.956 -3.004 +2.70 +1.14", "C13 1.549 -2.688 1.440 -2.72 +1.31", "C14 -1.556 2.688 1.439 -2.72 +1.31", "C15 -1.551 -2.694 1.437 -2.72 +1.31", "C16 -3.110 0.005 1.437 -2.72 +1.31", "C17 3.112 0.008 1.441 -2.72 +1.31", "C18 -1.552 -0.895 3.971 -2.72 +1.33", "C19 0.001 1.792 3.973 -2.72 +1.33", "C20 1.552 -0.891 3.974 -2.72 +1.33"]}, "references": {"Cl_C(+3)": "One Cl lies on a 4-fold site of C, with 4 Si at 2.28 to 2.38 Å. The site of C that holds Cl is of kind 2 of 2, which has 4 Si at 1.89 Å in the perfect crystal.", "Ti_Si(0)": "One Ti lies on a 4-fold site of Si, with 4 C at 2.00 to 2.02 Å. The site of Si that holds Ti is of kind 1 of 2, which has 4 C at 1.88 to 1.89 Å in the perfect crystal."}, "primitive_cell_Å": ["3.0779 0.0000 0.0000", "-1.5390 2.6655 0.0000", "0.0000 0.0000 10.0772"], "supercell_matrix": [[0, 4, 0], [2, -1, -1], [-5, -2, 0]], "nearest_image_Å": 12.3}, "run_times": ["r²SCAN relaxation in VASP, with core levels and a triplet's single point, 3 runs (160 atoms): 345 to 561 s each on 16 vCPUs (AMD EPYC, Intel Xeon).", "r²SCAN relaxation of the perfect cell in VASP, with core levels and Bader charges (160 atoms): 369 s on 16 vCPUs (AMD EPYC).", "r²SCAN single point in VASP, and its Bader charges in critic2, 4 runs (160 atoms): 156 to 319 s each on 16 vCPUs (AMD EPYC, Intel Xeon).", "r²SCAN single points without a core hole and with each, in VASP, from a semilocal warm-up, 4 runs (160 atoms): 379 to 1,164 s each on 16 vCPUs (AMD EPYC, Intel Xeon).", "HSE06 single point without a core hole, in VASP, from a semilocal warm-up, 4 runs (160 atoms): 464 to 723 s each on 16 vCPUs (AMD EPYC, Intel Xeon).", "HSE06 single point with a core hole, in VASP, from a semilocal warm-up, 7 runs (160 atoms): 484 to 2,017 s each on 16 vCPUs (AMD EPYC, Intel Xeon).", "PBEsol single points without a core hole and with each, in VASP, from a semilocal warm-up, 4 runs (160 atoms): 153 to 537 s each on 16 vCPUs (AMD EPYC, Intel Xeon).", "PBEsol single point without a core hole, in VASP, from a semilocal warm-up (160 atoms): 72 s on 16 vCPUs (AMD EPYC)."]}